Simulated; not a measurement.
{"formula": "K2MoO4", "space_group": "C2/m", "property": "refractive index and optical absorption", "method": {"name": "r²SCAN by independent particles, moved to HSE06's gap, without excitons, local fields, phonons or spin–orbit coupling", "program": "dft", "known_error": "In our tests on 54 crystals with direct gaps over 1.2 eV, it missed the refractive index measured below the gap by 3% on average, while Abbe numbers were about a quarter too high, and absorption near the edge was often only half the measured."}, "notes": ["The onsets share the error of HSE06's gap. In our tests on 35 oxides of early transition metals to which it gave over 4 eV, HSE06's gap was always wider than the measured one, mostly an edge of absorption, by 1.0 eV on average.", "Coordinates of k are in the reciprocal axes of the conventional cell.", "The remaining notes are on the crystal's structure and ground state.", "In a wide-gap oxide of Ti, V, Nb, Ta, Mo or W, the gap in r²SCAN is typically 0 to 15% below the measured edge of absorption, by our tests."], "structure": {"cell": {"a": 12.344, "b": 6.052, "c": 7.513, "beta": 115.57}, "sites": [["K", "4i", 0.01, 0, 0.2352], ["K", "4i", 0.3443, 0, 0.2521], ["Mo", "4i", 0.3246, 0, 0.7751], ["O", "4i", 0.1682, 0, 0.6188], ["O", "4i", 0.4122, 0, 0.6405], ["O", "8j", 0.1422, 0.2616, 0.0746]], "relaxed_in": "r²SCAN", "starting_structure": "a measured one from the Crystallography Open Database"}, "values": {"refractive_index_at_long_wavelengths": 1.75, "electronic_permittivity": 3.07, "refractive_index_at_589_nm": 1.78, "refractive_index_at_589_nm_by_polarisation": {"nearly perpendicular to the ab plane": 1.77, "along b": 1.79, "at 9° from a": 1.79}, "birefringence_at_long_wavelengths": 0.017, "birefringence_at_589_nm": 0.018, "abbe_number": 35, "onset_of_direct_absorption_at_1_per_μm_eV": 6.03, "onset_above_band_gap_eV": 0.16, "onset_of_direct_absorption_at_10_per_μm_eV": 6.13, "direct_absorption_at_589_nm_per_μm": 0, "efficiency_of_an_ideal_solar_cell_0.5_μm_thick_by_direct_absorption_percent": 0.0}, "ground_state": {"method": "r²SCAN", "program": "dft", "energy_above_hull_meV_per_atom": 0, "magnetic_order": "none"}, "notes_on_the_results": {"notes": ["Every transition is moved up by 1.09 eV, which makes the least direct gap 6.02 eV, as in HSE06. The band gap in HSE06 is 5.87 eV, and without phonons nothing is absorbed between the two.", "The transition across r²SCAN's least direct gap, at the zone-boundary point k = (0, 0, 0.5), is weak: its Kane energy 2|p|²/m is 0.38 eV, as a mean over polarisations. The first transition at that point whose mean Kane energy is 1 eV or more lies 0.32 eV higher.", "Some polarisation reaches 1 per μm at 6.02 eV, and at 6.16 eV all of them do, a spread of 0.13 eV. The first polarisation lies along b and the last along a, 90° apart.", "Up to 13 eV, the mean ε₂, smoothed, has peaks of 6.5 at 6.5 eV, 6.1 at 9.3 eV and 3.5 at 10.8 eV."]}, "run_times": {"this_property": ["HSE06 single point with band energies (14 atoms, 3×3×3 k-mesh, bands at 8 k-points): 26 s on 16 vCPUs (AMD EPYC).", "r²SCAN single point with independent-particle optics, 2 runs (14 atoms, 72 k-points): 17 s (1 k-point for the optics, 41 empty bands) and 3.5 min (61 empty bands) on 4 vCPUs (AMD EPYC).", "Together these used 22 vCPU-minutes."]}}